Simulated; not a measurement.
{"material": "amorphous HfO₂", "defect": "Gd in place of Hf", "method": "These results are calculated by density functional theory, in the hybrid HSE06 unless a key names another functional. The film is modelled by 6 periodic cells, with no surface, which were chosen from 12 for a low energy and a wide gap. First the learned potential PET-MAD-S 1.6 quenched them from the melt at about 70 K/ps, with springs to keep hot anions from pairing. r²SCAN then aged each by keeping whichever of over 100 local disturbances lowered it, and r²SCAN+rVV10 relaxed it to zero stress. Plain r²SCAN then relaxed its atoms once more. Each site is a random Hf atom of a cell. The film only relaxes about the defect, and isn't melted or annealed with it, so an impurity that was there during growth may be bonded otherwise. Our plane-wave PAW DFT code relaxed each charge at fixed volume and spin, first in r²SCAN (500 eV) from distorted starts and from the neighbouring charges' structures, and then in HSE06 (450 eV) from the best of those, at Γ. Spin–orbit coupling and zero-point motion are left out. Charged cells have Kumagai and Oba's correction, and vertical levels that of Gake et al., both in our own code, with the film's dielectric constants from perturbation theory in r²SCAN, at Γ in one to three of its cells.", "known_error": "In our tests, mostly on vacancies, H and main-group guests in oxides and nitrides, a site's thermodynamic level in HSE06 moved by 0.05 eV in VASP at the same structures (root mean square), by 0.2 in a cell four times as large, and by 0.2 with 60% more starts, which moved a mean of six sites by 0.1. Most hardly moved, and a few by 1 eV or more. Those starts moved HSE06's vertical levels by 0.4 eV, and formation energies in both HSE06 and r²SCAN by 0.2, apart from two sites in Si₃N₄. Where we compared them, HSE06's gaps of such cells lay from about 1.5 eV under measured ones (SiO₂ and AlN) to about 1 over (Nb₂O₅), so whether a level near an edge is in a real film's gap isn't settled.", "check_against_measurements": "In HSE06, eleven vertical levels in amorphous oxides were 0.9 eV from measured absorption, photoemission and detrapping energies (root mean square), which misses our bar of 0.6, though an absorption also has the attraction that these leave out. The error in a change was 1.2 eV, against 2.1 for predicting none. HSE06's thermodynamic levels in two silicate glasses failed against redox potentials in melts: under 80% of pairs were in order, and changes were worse than predicting none. A melt compensates each charge and these cells don't, and the errors follow the defect's charge, by about 1 eV for each unit.", "warnings": ["Where a relaxed state has an unpaired hole on the film's anions, its spin was only tried parallel to the 4f shell's."], "definitions": "A level is the Fermi level at which two relaxed charges are equal in energy, whatever barrier lies between them. A vertical level keeps the atoms of its first charge, and has no attraction between electron and hole. Each method's edges are its own highest filled and lowest empty levels of the same cell with nothing added. They can be tail states, and they and the film's own traps can lie on the miscoordinated atoms that a fast quench leaves. U is the level at which a charge gains an electron less that at which it loses one. It is given only at sites where every carrier is on or beside the defect, and the spin on the Gd changes in both steps with no bond between anions made or broken, so its mean needn't be the difference of the mean levels. A carrier counts as spread if under about half of it lies in a sphere of 15 atoms' volume. So small a cell can't hold a shallow, hydrogen-like state. A state with no unpaired electron is spin-restricted. Each method has its own state of each charge, which is the lowest that it found, except that one with a spread carrier has to be 0.7 eV lower to count, and one with a carrier trapped elsewhere 0.5 eV. Charges that weren't tried can be lower, as the film itself can trap further carriers. A bond is any contact within 0.45 Å of the covalent radii's sum that no third atom bridges at over 80°. Formation energies have the Fermi level at the method's own valence edge, and exchange atoms with hcp Gd and hcp Hf. They leave out what the glass itself gained, where undoing the defect shows a gain. If the Gd held all the change, its formal valence would be the charge plus 4. An atom's spin or share is that in its Voronoi cell.", "charges_tried": ["0", "−1"], "site": "6 of 6", "place_angstrom": [3.78, 1.9, 6.77], "bonds_of_the_Hf_that_was_there_in_r2scan": "O at 1.99, O at 2.02, O at 2.05, O at 2.07, O at 2.10, O at 2.43 Å", "the_host_cells_atoms_by_number_of_bonds_in_r2scan": {"Hf": {"5": 1, "6": 12, "7": 19, "8": 4}, "O": {"2": 3, "3": 42, "4": 25, "5": 2}}, "structure_before_relaxing_made_from_the_r2scan_host": {"lattice_angstrom": [[11.318, 0.218, -0.187], [0.216, 10.967, -0.018], [-0.187, -0.018, 10.689]], "positions_angstrom": {"Hf1": [10.1, 7.27, 6.88], "Hf2": [10.08, 7.34, -0.16], "Hf3": [4.22, 4.71, 1.27], "Hf4": [3.18, 8.56, 7.41], "Hf5": [4.3, 5.72, 5.97], "Hf6": [0.74, 1.91, 9.26], "Hf7": [3.31, 7.65, 10.53], "Hf8": [9.92, 6.94, 3.65], "Hf9": [4.31, 1.42, 3.61], "Hf10": [8.03, 4.73, 6.18], "Hf11": [7.99, 10.23, 10.1], "Hf12": [1.18, 5.61, 9.34], "Hf13": [7.8, 1.91, 4.42], "Hf14": [5.63, 3.45, 8.88], "Hf15": [8.94, 9.8, 5.06], "Hf16": [10.22, 3.78, 3.94], "Hf17": [-0.33, 9.79, 8.67], "Hf18": [8.78, 4.35, 9.51], "Hf19": [6.71, 10.39, 2.45], "Hf20": [6.57, 7.14, 8.35], "Hf21": [2.04, 3.28, 3.38], "Hf22": [1.45, 6.5, 2.17], "Hf23": [1.15, 5.49, 5.66], "Hf24": [7.9, 4.55, 2.11], "Hf25": [3.75, 8.6, 3.21], "Hf26": [6.62, 7.55, 4.53], "Hf27": [10.22, 2.08, 1.03], "Hf28": [1.9, 0.21, 1.03], "Hf29": [4.54, -0.04, 9.56], "Hf30": [0.54, 1.5, 5.99], "Hf31": [6.94, 7.34, 1.05], "Hf32": [6.18, 10.42, 6.59], "Hf33": [1.08, 9.06, 5.13], "Hf34": [10.05, 9.96, 1.89], "Hf35": [8.76, 1.84, 7.6], "O36": [9.69, 5.17, 2.56], "O37": [3.11, 9.21, 5.15], "O38": [9.78, 5.43, 5.28], "O39": [1.72, 8.12, 3.36], "O40": [7.88, 0.41, 6.14], "O41": [3.01, 9.28, 1.21], "O42": [3.91, 9.16, 9.28], "O43": [-0.02, 0.03, 1.91], "O44": [1.46, 3.71, 9.03], "O45": [4.67, 6.93, 7.61], "O46": [5.22, 1.12, 5.49], "O47": [6.82, 5.11, 8.75], "O48": [8.09, 9.11, 1.48], "O49": [5.84, 8.35, 2.53], "O50": [0.67, 3.43, 5.29], "O51": [7.43, 2.56, 8.99], "O52": [6.85, 9.63, 4.55], "O53": [2.89, 4.73, 4.82], "O54": [10.83, 1.2, 7.48], "O55": [6.56, 8.44, 6.69], "O56": [8.64, 3.49, 0.59], "O57": [6.64, 10.46, 8.54], "O58": [4.18, 3.32, 2.84], "O59": [8.41, 6.46, 7.53], "O60": [6.31, 1.42, 3.07], "O61": [10.65, 7.96, 8.67], "O62": [4.65, 7.15, 4.48], "O63": [10.56, 7.67, 1.81], "O64": [8.84, 0.55, 0.82], "O65": [4.28, 10.51, 7.26], "O66": [7.81, 4.04, 4.18], "O67": [8.43, 6.07, 0.42], "O68": [6.09, 5.48, 1.71], "O69": [6.28, 10.68, 0.41], "O70": [13.85, 1.58, 2.38], "O71": [8.97, 2.56, 2.78], "O72": [8.68, 7.77, 5.19], "O73": [9.27, 3.87, 7.57], "O74": [4.69, 10.48, 3.01], "O75": [0.48, 5.53, 3.71], "O76": [0.31, 5.68, 7.47], "O77": [3.1, 5.57, 10.33], "O78": [8.67, 10.98, 3.39], "O79": [-0.68, 5.29, -0.74], "O80": [1.95, 1.55, 7.47], "O81": [4.43, 3.86, 7.11], "O82": [10.03, 2.55, 9.59], "O83": [2.17, 4.61, 1.87], "O84": [4.95, 3.51, 10.67], "O85": [4.87, 1.65, 8.45], "O86": [10.4, 9.15, 3.78], "O87": [9.76, 2.22, 5.3], "O88": [2.78, 1.97, 4.98], "O89": [3.51, 6.84, 1.9], "O90": [2.57, 6.8, 6.28], "O91": [0.65, 10.94, 4.84], "O92": [10.21, 9.42, -0.15], "O93": [1.0, 6.91, 0.3], "O94": [5.38, 7.29, 10.3], "O95": [8.98, 0.03, 8.69], "O96": [7.32, 2.83, 6.29], "O97": [11.37, 7.46, 5.24], "O98": [12.01, 2.19, 11.05], "O99": [2.2, 7.41, 8.86], "O100": [10.13, 9.39, 6.61], "O101": [0.15, 2.76, 2.81], "O102": [7.8, 8.15, 9.74], "O103": [3.03, 0.9, 10.38], "O104": [7.86, 6.76, 3.06], "O105": [1.33, 9.34, 7.2], "O106": [0.72, -0.22, 9.83], "O107": [6.39, 5.84, 5.77], "Gd108": [3.78, 1.9, 6.77]}}, "gap_in_hse06_ev": 5.61, "gap_in_r2scan_ev": 4.49, "levels": [{"charges": "0/−1", "above_valence_edge_in_hse06_ev": 1.24, "below_conduction_edge_in_hse06_ev": 4.37, "above_valence_edge_in_r2scan_ev": 0.62, "notes_on_hse06": ["Here a carrier lies mainly on the film's atoms beyond the defect's first neighbours at charge 0, in a trap that the film has anyway or that the defect made."]}], "states_in_hse06": [{"charge": "0", "unpaired_electrons": 8, "carriers": "some trapped elsewhere in the film", "lowest_of_the_charges_tried_at_fermi_levels": "below 1.24 eV", "formation_energy_in_r2scan_ev": 2.34, "bonds_of_the_added_Gd": "O at 2.18, O at 2.21, O at 2.26, O at 2.27, O at 2.31, O at 2.55 Å", "atoms_with_most_spin": [{"atom": "Gd108", "spin": 6.98}, {"atom": "O98", "spin": 0.6, "from_the_added_atom_angstrom": 5.5, "bonds": "Hf at 2.10, Hf at 2.13, Hf at 2.39 Å"}, {"atom": "O82", "spin": 0.35, "from_the_added_atom_angstrom": 5.8, "bonds": "Hf at 2.13, Hf at 2.24, Hf at 2.30, Hf at 2.76 Å"}], "other_minima": [{"uncorrected_energy_over_this_in_hse06_ev": 0.28, "unpaired_electrons": 8}, {"uncorrected_energy_over_this_in_hse06_ev": 0.39, "unpaired_electrons": 8}], "unpaired_electrons_tried_in_either_method": [8], "starts": {"HSE06": 3, "r²SCAN": 8}, "largest_force_ev_per_angstrom": 0.009, "relaxed_positions_of_atoms_that_moved_over_0.15_angstrom": {"Hf5": [4.36, 5.83, 6.1], "Hf6": [0.97, 1.8, 9.15], "Hf14": [5.73, 3.44, 9.02], "Hf29": [4.47, 0.02, 9.42], "O42": [3.69, 9.24, 9.4], "O44": [1.62, 3.65, 8.83], "O45": [4.72, 7.16, 7.6], "O47": [6.92, 5.14, 8.92], "O53": [2.99, 4.48, 5.27], "O55": [6.72, 8.52, 6.7], "O65": [4.33, 10.31, 7.33], "O70": [13.87, 1.67, 2.12], "O75": [0.65, 5.4, 3.77], "O80": [1.93, 1.4, 7.37], "O81": [4.72, 4.3, 7.42], "O82": [10.25, 2.55, 9.72], "O84": [5.0, 3.43, 10.81], "O88": [2.57, 1.78, 4.78], "O91": [0.48, 10.81, 4.83], "O98": [11.92, 2.41, 11.0], "O103": [2.8, 0.95, 10.16], "Gd108": [3.7, 2.45, 6.63]}}, {"charge": "−1", "unpaired_electrons": 7, "carriers": "on or beside the defect", "lowest_of_the_charges_tried_at_fermi_levels": "above 1.24 eV", "formation_energy_in_r2scan_ev": 2.96, "correction_included_in_hse06_ev": 0.11, "bonds_of_the_added_Gd": "O at 2.17, O at 2.20, O at 2.24, O at 2.26, O at 2.32, O at 2.62 Å", "atoms_with_most_spin": [{"atom": "Gd108", "spin": 6.98}], "unpaired_electrons_tried_in_either_method": [7], "starts": {"HSE06": 1, "r²SCAN": 10}, "largest_force_ev_per_angstrom": 0.025, "relaxed_positions_of_atoms_that_moved_over_0.15_angstrom": {"Hf5": [4.34, 5.83, 6.09], "Hf14": [5.66, 3.47, 9.04], "O42": [3.72, 9.22, 9.4], "O45": [4.71, 7.15, 7.6], "O47": [6.87, 5.16, 8.95], "O53": [2.97, 4.5, 5.25], "O55": [6.7, 8.51, 6.7], "O58": [4.16, 3.35, 3.01], "O65": [4.34, 10.31, 7.34], "O70": [13.9, 1.64, 2.24], "O81": [4.66, 4.3, 7.43], "O84": [4.99, 3.44, 10.85], "O88": [2.57, 1.77, 4.85], "O91": [0.49, 10.82, 4.85], "Gd108": [3.65, 2.42, 6.7]}}]}